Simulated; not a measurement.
{"formula": "Mg2Si", "space_group": "Fm-3m", "property": "phonon spectrum", "method": {"name": "harmonic phonons by finite displacements in r²SCAN", "program": "The DFT code for the forces and phonopy 4.13 for the interpolation, with our own scripts for the force constants and sums", "known_error": "In our tests of r²SCAN on insulators without moments, the highest optical frequency at Γ, without any longitudinal shift, was typically 1.3% from the measured one (91 crystals) and the entropy at 298 K 1.2% (62), with nine in ten within about 6 and 4%, but one soft polar mode was 30% too low."}, "notes": ["The force constants are from frozen waves at 11 distinct wavevectors, on a superlattice that is at least 21 Å across.", "The LO–TO splitting is from Born charges and ε∞ found by perturbation theory with r²SCAN.", "The optical frequencies at Γ are without the shift of the longitudinal modes.", "The sums over the modes are given whether or not the crystal survives to each temperature, and leave out anharmonicity and thermal expansion.", "An instability between the calculated wavevectors could be missed, as could a weak one to a uniform strain.", "The Debye temperature is that of a Debye spectrum with the same mean frequency, and can lie far from the usual one, which rests on the sound waves.", "The dispersion's lines are in the reciprocal axes of the conventional cell, and run from Γ up to the wave that doubles the primitive cell. A point with * is interpolated, which is least sure for the lowest branches, and can make a real mode imaginary. At ζ = 0 the longitudinal modes have their shift for that direction."], "caution": "The crystal's structure or ground state is in some doubt; see the notes after the results.", "values": {"has_imaginary_modes": false, "highest_frequency_cm-1": 354, "optical_frequencies_at_gamma_cm-1": [265, 265, 265, 285, 285, 285], "highest_longitudinal_frequency_at_gamma_cm-1": 354, "frequencies_at_zone_boundary_cm-1": {"L": [126, 126, 212, 228, 228, 290, 290, 291, 298], "X": [158, 163, 163, 185, 185, 287, 304, 304, 344]}, "dispersion_cm-1": {"(ζ, 0, 0)": {"ζ = 0": [0, 0, 0, 265, 265, 265, 285, 285, 354], "ζ = 1/4*": [58, 58, 105, 249, 253, 253, 292, 292, 351], "ζ = 1/2": [105, 105, 194, 218, 234, 234, 295, 295, 354], "ζ = 3/4*": [141, 141, 178, 207, 207, 262, 303, 303, 344], "ζ = 1": [158, 163, 163, 185, 185, 287, 304, 304, 344]}, "(ζ, ζ, 0)": {"ζ = 0": [0, 0, 0, 265, 265, 265, 285, 285, 354], "ζ = 1/4": [84, 89, 134, 243, 247, 252, 287, 289, 352], "ζ = 1/2": [133, 150, 204, 210, 229, 239, 292, 293, 336], "ζ = 3/4": [153, 175, 177, 178, 217, 291, 295, 300, 320], "ζ = 1": [158, 163, 163, 185, 185, 287, 304, 304, 344]}, "(ζ, ζ, ζ)": {"ζ = 0": [0, 0, 0, 265, 265, 265, 285, 285, 354], "ζ = 1/8*": [55, 55, 86, 257, 257, 257, 288, 288, 352], "ζ = 1/4*": [96, 96, 168, 237, 243, 243, 291, 291, 345], "ζ = 3/8*": [118, 118, 216, 232, 232, 243, 291, 291, 327], "ζ = 1/2": [126, 126, 212, 228, 228, 290, 290, 291, 298]}}, "density_of_states": {"bin_width_cm-1": 20, "percent_of_modes": [0, 0, 0, 1, 1, 3, 6, 9, 6, 8, 9, 13, 6, 3, 18, 8, 5, 3]}, "mean_frequency_cm-1": 231, "mean_frequency_by_element_cm-1": {"Mg": 218, "Si": 255}, "debye_temperature_of_the_mean_frequency_K": 442, "widest_gap_cm-1": 0, "zero_point_energy_meV_per_atom": 42.9, "vibrational_free_energy_meV_per_atom": {"50 K": 43, "100 K": 41, "200 K": 30, "298 K": 8, "600 K": -98, "1000 K": -298}, "vibrational_entropy_J_per_K_mol_atoms": {"50 K": 0.9, "100 K": 5.5, "200 K": 16.5, "298 K": 24.9, "600 K": 41.4, "1000 K": 53.9}, "isochoric_heat_capacity_J_per_K_mol_atoms": {"50 K": 2.9, "100 K": 11.2, "200 K": 19.7, "298 K": 22.4, "600 K": 24.3, "1000 K": 24.7}, "isochoric_specific_heat_at_298_K_J_per_g_K": 0.875, "mean_on_site_force_constant_N_per_m": {"Mg": 74, "Si": 116}, "rms_displacement_along_one_axis_at_298_K_Å": {"Mg": 0.097, "Si": 0.082}, "rms_displacement_along_one_axis_at_0_K_Å": {"Mg": 0.06, "Si": 0.052}}, "measured": ["The measured heat capacity is 22.67 J/(K·mol of atoms), at 300 K (quoted by Nath et al., arXiv:1603.06924, 2016).", "The measured highest zone-centre phonon that isn't an LO mode is 267 cm⁻¹, at 300 K (quoted from Madelung, Semiconductors: Data Handbook, 2004).", "A measured heat capacity is at constant pressure, and so tends to lie above one at constant volume. It also includes any share of the spins and of the conduction electrons.", "A measured frequency includes anharmonicity, which a harmonic one leaves out, and a mode that the measurement doesn't see can lie higher.", "Measured: Debye temperature 578 K (from elastic constants, from measured elastic constants).", "Measured: heat capacity 67.9 J/(mol K) (298 K).", "Measured: heat capacity 67.86 J/(mol K), or 22.62 J/(K·mol of atoms) (C1 type, 298 K).", "Measured: heat capacity 67.86 J/(mol K) (C1 type, 298 K).", "Measured: standard entropy 18 cal/(mol K) (298 K).", "Measured: standard entropy 75 J/(mol K), or 25 J/(K·mol of atoms).", "Measured: zone-centre LO phonon 350 cm⁻¹ (300 K, free-carrier Drude term subtracted, dispersive Fourier reflection spectroscopy)."], "structure": {"cell": {"a": 6.338}, "sites": [["Mg", "8c", 0.25, 0.25, 0.25], ["Si", "4a", 0, 0, 0]], "relaxed_in": "r²SCAN", "starting_structure": "a measured one from the Crystallography Open Database"}, "ground_state": {"method": "r²SCAN", "program": "dft", "energy_above_hull_meV_per_atom": 0, "magnetic_order": "none"}, "notes_on_the_results": {"notes": ["The zone's boundary is listed only where a wave doubles the cell. The softest mode there has 58% of its kinetic energy on Mg and 42% on Si, and moves the atoms mostly across the wavevector. Si moves furthest.", "The spectrum has no gap wider than 6 cm⁻¹.", "The remaining notes are on the crystal's structure and ground state.", "In r²SCAN, a gap as narrow as this crystal's is often half the real one, or less."]}, "run_times": {"this_property": ["r²SCAN single point, 3 runs (3 atoms, 1,024 k-points): 2 to 16 s each on 4 vCPUs (Intel Xeon), summing to 32 s.", "r²SCAN single point, 20 runs: from 8 s (6 atoms, 512 k-points) to 1.9 min (24 atoms, 128 k-points) on 16 vCPUs (Intel Xeon), summing to 15 min.", "r²SCAN DFPT permittivity and Born charges with their ground state (3 atoms, 6×6×6 k-mesh, 8×8×8 k-mesh for the field's response in a reduced basis): 19 s on 4 vCPUs (Intel Xeon).", "phonopy, phonon spectrum and thermal properties from given force constants (3 atoms): 3 s on 4 vCPUs (AMD EPYC).", "phonopy, phonon density of states from given force constants (3 atoms): 5 s on 4 vCPUs (Intel Xeon).", "phonopy, phonon dispersion from given force constants (3 atoms): 4 s on 4 vCPUs (AMD EPYC).", "Together these used 4.1 vCPU-hours."]}}